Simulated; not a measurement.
{"formula": "Mn2Co5GeB2", "space_group": "P4/mbm", "property": "relaxed structure and formation energy", "method": {"name": "r²SCAN", "program": "dft", "known_error": "On magnetic metals in our tests, it missed measured formation enthalpies by 0.08 eV per atom and volumes by 2% on average. Its competing phases and elements may have used any of our builds. Put on one zero, their energies agreed within 0.13 meV per atom in nine of ten, but about one magnetic run in fifty ended in another state."}, "notes": ["A learned potential took the relaxation's first steps, and DFT finished it. No distortion of lower symmetry was looked for, except any that an order of spins or orbitals brings, so the crystal may be unstable against one.", "The hull is built from a list of measured and predicted phases of these elements, in the same method. Most of those were relaxed by a learned potential and then loosely by DFT, which in a few left the potential's cell as it was.", "In our tests the cohesive energies of 22 transition metals missed by 0.4 eV per atom on average, and a compound carries its elements' errors in proportion.", "The states at the Fermi level are averaged over about 0.1 eV.", "A label such as Co1 counts that element's sites, in the structure's order.", "Our list of phases has no other structure of this formula, so none was compared.", "r²SCAN puts the magnetic metals Cr, Fe and Co too low in energy beside many of their compounds, so one that has been made can seem unstable, most of all where that element is among its competing phases. In our tests, the formation energies of CoSb, Co₂P, Zr₂Co, HfCo₂, FeGe, FeSi and Cr₃Si lay about 0.1 to 0.2 eV per atom above measured ones, but those of Pt's alloys with Cr or Fe (CrPt₃, FePt, FePt₃ and Fe₃Pt) lay about as far below.", "r²SCAN can give a metal moments that are too large, or that the real one lacks, and can choose the wrong order."], "structure": {"cell": {"a": 8.479, "c": 2.825}, "sites": [["Mn", "4g", 0.1755, 0.6755, 0], ["Co", "2c", 0, 0.5, 0.5], ["Co", "8j", 0.0694, 0.2167, 0.5], ["Ge", "2a", 0, 0, 0], ["B", "4g", 0.3768, 0.8768, 0]], "relaxed_in": "r²SCAN", "before_relaxation": {"source": "a calculated one from the Alexandria database", "space_group": "P4/mbm", "cell": {"a": 8.519, "c": 2.844}, "sites": [["Mn", "4g", 0.1755, 0.6755, 0], ["Co", "2c", 0, 0.5, 0.5], ["Co", "8j", 0.0696, 0.2169, 0.5], ["Ge", "2a", 0, 0, 0], ["B", "4g", 0.3765, 0.8765, 0]]}}, "values": {"formation_energy_eV_per_atom": -0.258, "energy_above_hull_meV_per_atom": 21, "cohesive_energy_eV_per_atom": 4.89, "band_gap_eV": 0.0, "states_at_fermi_level_per_eV_per_atom": 0.46, "unenhanced_sommerfeld_coefficient_mJ_per_K2_per_mol_of_atoms": 1.07, "density_g_per_cm3": 8.16, "volume_Å3_per_atom": 10.15, "magnetic_order": "ferromagnetic", "kind_of_order_is_decided_in_this_method": true, "net_moment_μB_per_formula_unit": 10.05, "dimensions_of_bonding": 3, "is_polar": false, "nearest_neighbours_Å": {"Co–B": 2.01, "Co–Ge": 2.39, "Mn–B": 2.41}, "neighbours": {"Mn": "3 B (1 at 2.41 and 2 at 2.57 Å), 10 Co (2 at 2.53, 4 at 2.61 and 4 at 2.67 Å) and 2 Mn at 2.82 Å", "Co1": "4 B at 2.04 Å, 4 Co at 2.47 Å and 4 Mn at 2.53 Å", "Co2": "2 B at 2.01 Å (89° apart), 2 Ge at 2.39 Å, 4 Co (1 at 2.47, 1 at 2.57 and 2 at 2.73 Å) and 4 Mn (2 at 2.61 and 2 at 2.67 Å)", "Ge": "8 Co at 2.39 Å and 2 Ge at 2.82 Å", "B": "6 Co (4 at 2.01 and 2 at 2.04 Å) and 3 Mn (1 at 2.41 and 2 at 2.57 Å)"}, "shortest_distances_of_other_pairs_Å": {"Mn–Ge": 3.13}, "lowest_mixture_of_other_formulas": [{"formula": "Co2MnGe", "space_group": "Fm-3m", "share_of_atoms": 0.4, "formation_energy_eV_per_atom": -0.272, "structure_is_from": "the Materials Project"}, {"formula": "MnCoB", "space_group": "Pmma", "share_of_atoms": 0.3, "formation_energy_eV_per_atom": -0.376, "structure_is_from": "Alexandria"}, {"formula": "CoB", "space_group": "Pnma", "share_of_atoms": 0.2, "formation_energy_eV_per_atom": -0.287, "structure_is_from": "the Materials Project"}, {"formula": "Co", "share_of_atoms": 0.1}], "energy_above_that_mixture_meV_per_atom": 21}, "notes_on_the_results": {"notes": ["The formation energy is relative to antiferromagnetic δ-Mn (lower in r²SCAN than its usual form), ferromagnetic fcc Co (lower in r²SCAN than its usual form), diamond Ge and α-rhombohedral B."]}, "run_times": {"relaxation_and_ground_state": ["The learned potential PET-OMat, first guess at the structure, which DFT may not use (20 atoms): 10 s on 4 vCPUs (AMD EPYC).", "r²SCAN single point, 4 runs (20 atoms, spin-polarised): from 21 s (40 k-points) to 50 s (144 k-points, light settings) on 4 vCPUs (Intel Xeon), summing to 2.4 min.", "r²SCAN single point, 19 runs (spin-polarised): from 9 s (20 atoms, 144 k-points, light settings) to 86 s (40 atoms, 72 k-points, light settings) on 16 vCPUs, summing to 8.3 min.", "r²SCAN relaxation, 3 runs (spin-polarised): from 12 s (20 atoms, 224 k-points, 5 steps) to 2.2 min (40 atoms, 175 k-points, 10 steps) on 16 vCPUs (AMD EPYC), summing to 2.8 min.", "r²SCAN single point (20 atoms, 144 k-points, spin-polarised, light settings): 2.7 min on 4 vCPUs (Intel Xeon).", "r²SCAN single point with band energies (20 atoms, 450 k-points, bands at 133 k-points, spin-polarised): 29 s on 16 vCPUs (AMD EPYC).", "Together these used 3.4 vCPU-hours."]}}